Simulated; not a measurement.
{"conductor": "Hf (hcp)", "boundary": "(11-26)[1-100] symmetric tilt boundary", "disorientation_deg": 56, "series": ["The resistance of grain boundaries in Hf (hcp): symmetric tilt about [1-100]", "The resistance of the (11-26)[1-100] symmetric tilt boundary in hcp conductors"], "method": "Landauer transmission at zero bias between two semi-infinite perfect crystals, from plane-wave PAW DFT in our DFT code, in r²SCAN, PBEsol, LAK (the meta-GGA of Lebeda, Aschebrock and Kümmel) and PBEsol+SOC (with spin–orbit coupling), all on one structure. The junction's potential comes from a slab of 148 atoms, with about 15 Å or more of each crystal, k-points that span 38 Å or more, a Gaussian smearing of 0.1 eV and no search for lower electronic states. Each crystal's potential comes from a bulk run of its own. The plane waves fade out smoothly around 330 eV in r²SCAN, 300 eV in PBEsol, 570 eV in LAK and 300 eV in PBEsol+SOC. The conductance per area, G, is averaged over the electrons' energies at 300 K, with the atoms at rest, and is summed over 271 inequivalent k-points in r²SCAN, which the program refined. With G₁ and G₂ the perfect crystals' ballistic conductances, the specific resistance is 1/G − (1/G₁ + 1/G₂)/2, a formula that takes the arriving electrons' directions to be randomised. 1 fΩ m² is 10⁻¹⁵ Ω m². In r²SCAN, PBEsol, LAK and PBEsol+SOC we left out the program's second self-consistent run, at 300 K and on refined k-points.", "structure_found_by": "The clean boundary is flat, ordered and at 0 K. 9,335 trials on interatomic potentials, ranked by the learned potential PET-MAD, proposed its forms. r²SCAN relaxed the best in a periodic bicrystal, whose boundaries are about 14 Å apart, and this is the lowest that ended soundly, or the simplest that ties with it. It was then set between two perfect crystals at r²SCAN's lattice, which were held at the offset of that bicrystal's grains, and r²SCAN relaxed the 25 Å between them again, in a slab with about 7 Å or more of each.", "tests": "On 15 ordered grain boundaries in 11 conductors, 25 Å of each crystal in the slab changed the resistance by at most 0.5%. Relaxing a region about 10 Å thicker around each of those boundaries changed its resistance by at most 2%. As a second code, SIESTA with TBtrans repeated 200 of our smaller ordered boundaries in PBEsol, on the same structures and by the same formula. Of those, 95 had a guest, and 183 were drawn at random. It gave no result on 2 more. Our DFT code's whole resistance differed from SIESTA's by a median 1.3%, and by at most 20%.", "lab_check": "This method missed its lab check. As a share of what measured polycrystals show for each boundary crossed, which is itself uncertain by up to twofold, the median resistance of clean coincidence boundaries was about 90% in Al, 20% in Cu and 20% in Ni. Against less certain measurements it was about 50% in Au and 80% in Mo. Aluminium's coherent twin resisted 9 times as much as in its one measurement, in each of two programs. Earlier studies by this method missed too, as real boundaries in bulk metals resisted more than the calculated ones.", "doubts": ["Some of these results are doubtful; see the notes after them."], "results": {"r²SCAN": {"specific_resistance_fOhm_m2": 1.57, "conductance_per_fOhm_m2": 0.3006, "perfect_crystal's_ballistic_conductance_per_fOhm_m2": 0.57, "percent_of_channels_reflected": 47.2, "program's_estimate_of_the_k_sum's_error_in_the_conductance_percent": 0.7}, "PBEsol": {"specific_resistance_fOhm_m2": 1.54, "conductance_per_fOhm_m2": 0.3096, "perfect_crystal's_ballistic_conductance_per_fOhm_m2": 0.59, "percent_of_channels_reflected": 47.5, "program's_estimate_of_the_k_sum's_error_in_the_conductance_percent": 0.8}, "LAK": {"specific_resistance_fOhm_m2": 1.69, "conductance_per_fOhm_m2": 0.2843, "perfect_crystal's_ballistic_conductance_per_fOhm_m2": 0.548, "percent_of_channels_reflected": 48.1, "program's_estimate_of_the_k_sum's_error_in_the_conductance_percent": 0.6}, "PBEsol+SOC": {"specific_resistance_fOhm_m2": 1.63, "conductance_per_fOhm_m2": 0.2964, "perfect_crystal's_ballistic_conductance_per_fOhm_m2": 0.575, "percent_of_channels_reflected": 48.4, "program's_estimate_of_the_k_sum's_error_in_the_conductance_percent": 0.9}}, "range_across_methods_as_percent_of_their_mean": 9.8, "resistivity_that_one_such_boundary_across_a_line_every_10_nm_would_add_uOhm_cm": {"r²SCAN": 15.7, "PBEsol": 15.4, "LAK": 16.9, "PBEsol+SOC": 16.3}, "copper_calculated_likewise": {"boundary": "Σ5 (210)[001] symmetric tilt boundary", "specific_resistance_fOhm_m2": {"r²SCAN": 0.142, "PBEsol": 0.14, "LAK": 0.146}, "this_boundary's_over_that": {"r²SCAN": 11, "PBEsol": 11, "LAK": 12}}, "the_boundary": {"about": "In r²SCAN, for the clean boundary in the periodic bicrystal. A bond joins atoms within 3.84 Å. An atom is disturbed if its neighbours lie, as a root mean square, over a tenth of the shortest bond from their places in either grain.", "lattice_constants_A": [3.198, 3.198, 5.047], "energy_J_m2": 0.883, "excess_volume_A3_per_A2": 0.19, "repeat's_area_A2": 60.1, "the_boundary's_plane_is": "a mirror", "disturbed_atoms_per_nm2": 20.0, "net_bonds_missing_per_nm2": 3.3, "shortest_distances_A": {"bicrystal": {"Hf–Hf": 2.84}, "bulk": {"Hf–Hf": 3.13}}}, "its_electrons": {"method": "r²SCAN", "percent_reflected_at_0.15_eV_below_the_Fermi_level_at_it_and_0.15_eV_above": [52, 47, 51]}, "structure": {"repeat_in_the_plane_A": [[5.54, 0.0, 0.0], [0.0, 10.8416, 0.0]], "lower_crystal": {"fills_the_heights_below_A": 0.839, "vectors_A": [[5.54, 0.0, 0.0], [0.0, 10.8416, 0.0], [-2.77, 1.4154, 0.7444]], "atoms_A": [["Hf", -0.923, 0.828, 8.655], ["Hf", 0.923, 2.003, 6.422]]}, "atoms_between_A": [["Hf", 4.613, 8.361, 1.21], ["Hf", 3.697, 2.94, 1.21], ["Hf", 1.849, 9.774, 1.95], ["Hf", 0.921, 4.353, 1.95], ["Hf", 4.614, 0.346, 2.701], ["Hf", 3.696, 5.767, 2.701], ["Hf", 1.846, 1.765, 3.432], ["Hf", 0.924, 7.186, 3.432], ["Hf", 4.619, 3.183, 4.201], ["Hf", 3.691, 8.604, 4.201], ["Hf", 1.85, 4.592, 4.915], ["Hf", 0.92, 10.013, 4.915], ["Hf", 4.61, 6.012, 5.694], ["Hf", 3.7, 0.591, 5.694], ["Hf", 1.841, 7.424, 6.402], ["Hf", 0.929, 2.003, 6.402], ["Hf", 4.613, 8.855, 7.201], ["Hf", 3.697, 3.434, 7.201], ["Hf", 1.854, 10.25, 7.855], ["Hf", 0.916, 4.829, 7.855], ["Hf", 3.716, 6.267, 8.701], ["Hf", 4.594, 0.846, 8.701], ["Hf", 0.911, 7.655, 9.337], ["Hf", 1.859, 2.234, 9.337], ["Hf", 3.739, 9.103, 10.266], ["Hf", 4.571, 3.683, 10.266], ["Hf", 0.897, 10.485, 10.776], ["Hf", 1.873, 5.064, 10.776], ["Hf", 3.786, 1.061, 11.794], ["Hf", 4.523, 6.481, 11.794], ["Hf", 1.8, 7.982, 12.173], ["Hf", 0.97, 2.561, 12.173], ["Hf", 1.768, 10.645, 13.589], ["Hf", 3.691, 3.846, 13.589], ["Hf", 4.619, 9.267, 13.589], ["Hf", 1.002, 5.224, 13.589], ["Hf", 0.97, 2.561, 15.004], ["Hf", 1.8, 7.982, 15.004], ["Hf", 4.523, 6.481, 15.384], ["Hf", 3.786, 1.061, 15.384], ["Hf", 0.897, 10.485, 16.402], ["Hf", 1.873, 5.064, 16.402], ["Hf", 3.739, 9.103, 16.911], ["Hf", 4.571, 3.683, 16.911], ["Hf", 1.859, 2.234, 17.841], ["Hf", 0.911, 7.655, 17.841], ["Hf", 3.716, 6.267, 18.476], ["Hf", 4.594, 0.846, 18.476], ["Hf", 0.916, 4.829, 19.323], ["Hf", 1.854, 10.25, 19.323], ["Hf", 4.613, 8.855, 19.977], ["Hf", 3.697, 3.434, 19.977], ["Hf", 0.929, 2.003, 20.776], ["Hf", 1.841, 7.424, 20.776], ["Hf", 3.7, 0.591, 21.483], ["Hf", 4.61, 6.012, 21.483], ["Hf", 0.92, 10.013, 22.263], ["Hf", 1.85, 4.592, 22.263], ["Hf", 3.691, 8.604, 22.976], ["Hf", 4.619, 3.183, 22.976], ["Hf", 0.924, 7.186, 23.746], ["Hf", 1.846, 1.765, 23.746], ["Hf", 3.696, 5.767, 24.476], ["Hf", 4.614, 0.346, 24.476], ["Hf", 0.921, 4.353, 25.227], ["Hf", 1.849, 9.774, 25.227], ["Hf", 3.697, 2.94, 25.967], ["Hf", 4.613, 8.361, 25.967]], "upper_crystal": {"fills_the_heights_above_A": 26.338, "vectors_A": [[-5.54, 0.0, 0.0], [0.0, -10.8416, 0.0], [2.77, -1.4154, 0.7444]], "atoms_A": [["Hf", 6.463, 10.013, 22.244], ["Hf", 4.617, 8.839, 20.011]]}}, "notes_on_the_results": {"doubts": ["Few or none of the search's random starts led straight to this form, so a lower one may well exist."]}, "run_times": ["r²SCAN relaxation between two leads, in our DFT code (104 atoms): 202 s on 32 vCPUs (AMD EPYC).", "r²SCAN transmission in our DFT code (148 atoms): 1,622 s on 32 vCPUs (Intel Xeon).", "PBEsol transmission in our DFT code (148 atoms): 2,466 s on 32 vCPUs (Intel Xeon).", "LAK transmission in our DFT code (148 atoms): 1,870 s on 32 vCPUs (AMD EPYC).", "PBEsol+SOC transmission in our DFT code (148 atoms): 750 s on one H100."]}